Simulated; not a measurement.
{"formula": "Li4Zn(NH2)6", "space_group": "C222_1", "property": "refractive index and optical absorption", "method": {"name": "r²SCAN by independent particles, moved to HSE06's gap, without excitons, local fields, phonons or spin–orbit coupling", "program": "dft", "known_error": "In our tests on 54 crystals with direct gaps over 1.2 eV, it missed the refractive index measured below the gap by 3% on average, while Abbe numbers were about a quarter too high, and absorption near the edge was often only half the measured."}, "notes": ["The remaining notes are on the crystal's structure and ground state.", "The gap in r²SCAN is typically 20 to 30% too narrow, by our tests."], "values": {"refractive_index_at_long_wavelengths": 1.62, "electronic_permittivity": 2.62, "refractive_index_at_589_nm": 1.64, "refractive_index_at_589_nm_by_polarisation": {"along a": 1.62, "along b": 1.68, "along c": 1.62}, "birefringence_at_long_wavelengths": 0.043, "birefringence_at_589_nm": 0.052, "abbe_number": 40, "onset_of_direct_absorption_at_1_per_μm_eV": 4.43, "onset_above_band_gap_eV": 0.04, "onset_of_direct_absorption_at_10_per_μm_eV": 5.93, "direct_absorption_at_589_nm_per_μm": 0, "efficiency_of_an_ideal_solar_cell_0.5_μm_thick_by_direct_absorption_percent": 0.0}, "structure": {"cell": {"a": 4.896, "b": 15.46, "c": 9.91}, "sites": [["Li", "4a", 0.0034, 0, 0], ["Li", "4b", 0, 0.3418, 0.25], ["Li", "4b", 0, 0.8409, 0.25], ["Li", "4b", 0, 0.9978, 0.25], ["Zn", "4b", 0, 0.1699, 0.25], ["N", "8c", 0.2028, 0.0867, 0.3738], ["N", "8c", 0.2387, 0.0812, 0.8683], ["N", "8c", 0.2492, 0.2529, 0.148], ["H", "8c", 0.0745, 0.2814, 0.6365], ["H", "8c", 0.0862, 0.4533, 0.3835], ["H", "8c", 0.0981, 0.4205, 0.8466], ["H", "8c", 0.1783, 0.2584, 0.0518], ["H", "8c", 0.2181, 0.1185, 0.4636], ["H", "8c", 0.2323, 0.1198, 0.9519]], "relaxed_in": "r²SCAN", "starting_structure": "a calculated one from the Materials Project"}, "ground_state": {"method": "r²SCAN", "program": "dft", "energy_above_hull_meV_per_atom": 0, "magnetic_order": "none"}, "notes_on_the_results": {"notes": ["Every transition is moved up by 1.03 eV, which makes the least direct gap 4.39 eV, as in HSE06. That is also its band gap.", "The transition across r²SCAN's least direct gap, at Γ, is allowed: its Kane energy 2|p|²/m is 1.39 eV, as a mean over polarisations (0.00 along a, 4.2 along b and 0.00 along c).", "Some polarisation reaches 1 per μm at 4.39 eV, and at 5.06 eV all of them do, a spread of 0.67 eV. By axis, it is first reached at 5.02 eV along a, 4.39 eV along b and 5.06 eV along c.", "The onsets share the error of HSE06's gap. In our tests on crystals other than halides to which it gave 4 to 6 eV, HSE06 missed 14 measured band gaps by 0.4 eV on average, nearly always too narrow, and 28 edges of absorption by as much, either way."]}, "run_times": {"this_property": ["HSE06 single point with band energies (46 atoms, 20 k-points, bands at 4 k-points): 26 s on 16 vCPUs (AMD EPYC).", "r²SCAN single point with independent-particle optics (46 atoms, 48 k-points, 100 empty bands): 11 min on 4 vCPUs (AMD EPYC).", "r²SCAN single point with independent-particle optics (46 atoms, 48 k-points, 1 k-point for the optics, 62 empty bands): 15 s on 16 vCPUs (AMD EPYC).", "Together these used 54 vCPU-minutes."]}}